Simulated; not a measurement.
{"formula": "Ti5NbIn2", "space_group": "I4/mmm", "property": "Bader charges", "method": {"name": "r²SCAN, with Bader's analysis of the density", "program": "our DFT code", "known_error": "In our tests on over 100 crystals, our DFT code's and VASP's mean charges of an element differed by 0.01 e in the median, and by about 0.3 e at most, in perchlorates, where our DFT code's match a calculation with all the electrons."}, "notes": ["Sites are numbered by element in the order of the structure's list, and are given only where an element's atoms differ by 0.05 e or more.", "A Bader charge is not an oxidation state: in a salt it's usually smaller, and in an alloy it also counts how the atoms share the space.", "Our own script averages the atoms' charges, and gives any maximum of the density on a bond between two like atoms of a non-metal or metalloid to those atoms.", "Electrons between the atoms, as in an electride, count as an atom's unless the density has a maximum there.", "The remaining notes are on the crystal's structure and ground state.", "r²SCAN can give a metal moments that are too large, or that the real one lacks, and can choose the wrong order."], "values": {"mean_charges_e": {"Ti": 0.67, "Nb": -1.23, "In": -1.07}, "charges_of_unlike_sites_e": {"Ti1": 0.53, "Ti2": 0.71}, "mean_basin_volumes_Å3": {"Ti": 14.1, "Nb": 24.8, "In": 25.7}}, "structure": {"cell": {"a": 4.755, "c": 12.987}, "sites": [["Ti", "2a", 0, 0, 0], ["Ti", "8g", 0, 0.5, 0.115], ["Nb", "2b", 0, 0, 0.5], ["In", "4e", 0, 0, 0.2505]], "relaxed_in": "r²SCAN", "starting_structure": "a calculated one from the Alexandria database"}, "ground_state": {"method": "r²SCAN", "program": "our DFT code", "energy_above_hull_meV_per_atom": 17, "magnetic_order": "antiferromagnetic"}, "run_times": {"this_property": ["Our DFT code, r²SCAN single point with Bader charges (16 atoms, 324 k-points, spin-polarised): 59 s on 16 vCPUs (AMD EPYC)."]}}